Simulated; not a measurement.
{"formula": "Cr5Al2C3", "space_group": "R-3m", "property": "surface energy and work function", "of": {"face": "(0 1 -1 2)", "termination": "Al, with Cr at 0.64 Å, Cr at 1.05 Å, C at 1.29 Å and CrC at 1.94 Å beneath it as cut"}, "method": {"name": "r²SCAN on a slab", "program": "dft", "known_error": "In our r²SCAN tests on four faces of Fe and Ni, work functions were 0.25 to 1.0 eV too low, and Fe's mean surface energy matched measurement; other magnets' are untested."}, "notes": ["The slab was started in the crystal's magnetic order, and no other was tried at the face.", "The surface stress is rough: in our test on one face of a metal, it went from 0.8 to 1.9 N/m with the mesh and the thickness.", "The moments are sizes, for each element's outermost atoms, however deep those lie. Each is within a sphere whose radius is about 0.4 of its atom's shortest bond, so a change in that bond at the face changes the value by that alone.", "The cut isn't flat, but goes round some atoms.", "The cut breaks 36.3 Cr–Cr (2.76 to 2.90 Å), 13.6 Cr–C (2.01 to 2.10 Å), 9.1 Al–Al (2.86 Å) and 9.1 Cr–Al (2.65 to 2.67 Å) bonds per nm², for the two new faces together.", "The slab is bare and stoichiometric. A learned potential (PET-OMat) chose its cut and starting positions, from which r²SCAN relaxed it. A reconstruction may have been missed, and no other thickness was tried.", "The remaining notes are on the crystal's structure and ground state.", "r²SCAN puts the magnetic metals Cr, Fe and Co too low in energy beside many of their compounds, so one that has been made can seem unstable, most of all where that element is among its competing phases.", "r²SCAN can give a metal moments that are too large, or that the real one lacks, and can choose the wrong order."], "caution": "The crystal's structure or ground state is in some doubt; see the notes after the results.", "values": {"surface_energy_J_per_m2": 1.8, "work_function_eV": 4.44, "tensile_surface_stress_averaged_over_directions_N_per_m": 1.4, "outer_atoms_move_out_from_slab_middle_A": {"Al": -0.1}, "moment_within_spheres_of_topmost_atoms_μB": {"Cr": 1.99}, "their_moment_within_spheres_in_the_crystal_μB": {"Cr": 1.64}}, "structure": {"cell": {"a": 2.858, "c": 45.959}, "sites": [["Cr", "3a", 0, 0, 0], ["Cr", "6c", 0, 0, 0.1904], ["Cr", "6c", 0, 0, 0.2822], ["Al", "6c", 0, 0, 0.0974], ["C", "3b", 0, 0, 0.5], ["C", "6c", 0, 0, 0.3604]], "relaxed_in": "r²SCAN", "starting_structure": "a calculated one, made by putting other elements into a structure from the Materials Project or the Crystallography Open Database and relaxing it with the learned potential PET-OMat", "slab": {"atoms": 60, "thickness_A": 14.8, "surface_cell": {"a": 2.86, "b": 15.4, "gamma": 90.0}}}, "ground_state": {"method": "r²SCAN", "program": "dft", "energy_above_hull_meV_per_atom": 18, "magnetic_order": "antiferromagnetic"}, "notes_on_the_results": {"notes": ["The remaining notes are on the crystal's structure and ground state.", "In its magnetic order, a distortion strains the crystal by up to 0.3% and shifts atoms by up to 0.09 Å, which is averaged out in the structure that is given."]}, "run_times": {"this_property": ["The learned potential PET-OMat, first guess at the structure, which DFT may not use (20 atoms): 9 s on 4 vCPUs (AMD EPYC).", "The learned potential PET-OMat, screening and relaxations of candidate slabs, 5 runs: from 8 s (at most 96 atoms) to 1.9 min (at most 159 atoms, 4 faces) on 16 vCPUs (AMD EPYC), summing to 5.6 min.", "r²SCAN relaxation in a fixed cell, 3 runs (spin-polarised, cell with vacuum): from 66 s (20 atoms, 104 k-points, 6 steps) to 24 min (100 atoms, 21 k-points, 11 steps) on 16 vCPUs (Intel Xeon), summing to 39 min.", "r²SCAN single point, 6 runs (spin-polarised): from 49 s (20 atoms, 209 k-points, cell with vacuum) to 19 min (100 atoms, 40 k-points, cell with vacuum) on 16 vCPUs (Intel Xeon), summing to 28 min.", "Together these used 19 vCPU-hours.", "These runs were for 3 cuts of its faces together."]}}